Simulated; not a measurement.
{"material": "amorphous SiO₂/largely crystalline HfO₂ with an oxide layer of 75% Ta and 25% Sr", "family": "dipole layers between amorphous silica and largely crystalline hafnia", "design": {"dopant": "Ta", "codopant": "Sr", "share": 25}, "added_cations_1e14_per_cm2": {"Sr": 1.81, "Ta": 5.44}, "method": "Learned potentials made this structure. NEP89 quenched the two films, and PET-MAD relaxed them, and then, with every mass set to 25 u, melted the middle of the stack at 5000 K, held it at 3200 K for 4.5 ps, cooled it to 1400 K in 9 ps and then to 100 K, and relaxed it. r²SCAN at 500 eV (PAW, Γ point, dipole correction) then relaxed it for up to 12 steps, towards 0.12 eV/Å. Atoms tagged 0 stayed where the potentials put them, and those tagged 2 moved as one body. The undoped stacks' and crystalline oxides' values were calculated beforehand in the DFT code, with the same PAW files. A threshold shift is the vacuum step of a blank, which is the same stack with a layer of HfO₂, less this stack's.", "check_against_measurements": "This method missed its check: for six elements, differences between mean shifts were 0.32 V off, where 0.25 was allowed and predicting no change gives 0.44. That supports a large change's direction, and not its size. The other quantities are unchecked. Measured with Sr alone, in other stacks: the most negative of five caps of unknown dose (Kirsch et al., Applied Physics Letters, 2008), whose shifts were 0.25 to 0.6 V in size (Sivasubramani et al., VLSI Symposium 2007).", "limits": "There is no silicon channel, gate metal or fixed charge, and the layer was put at the interface by hand. The potentials have no explicit long-range electrostatics. PET-MAD's energies favour large dipoles more than r²SCAN's do, so it probably exaggerates differences between layers. The slab's free faces can set its gap. The melt's height is fixed by an assumed volume for each oxide, which the added thickness mostly repeats.", "note": "This is one small glass. Its step scatters from glass to glass by 0.6 to 1.2 V, depending on the layer, so only the mean of many is a prediction. A state's shares are as the DFT code divides it among the atoms, and another division would give other shares.", "zero_of_the_shifts": "The blank only adds HfO₂ to HfO₂, which should shift nothing, yet its vacuum step lies 0.26 ± 0.05 V from that of the stack with no layer, for an unknown cause. So the zero of these shifts is unsure by about that much, and those from the blank were mostly more negative than the measured ones.", "threshold_shift_of_all_cells_V": {"mean": -0.465, "standard_error": 0.065, "cells": 127, "mean_from_the_stack_with_no_layer": -0.205}, "r2SCAN": {"vacuum_step_hafnia_less_silica_eV": -0.761, "slab_gap_eV": 3.078, "highest_filled_state_shares": {"O": 0.95, "Si": 0.01, "Hf": 0.01, "Ta": 0.01, "Sr": 0.01}, "lowest_empty_state_shares": {"O": 0.39, "Si": 0.02, "Hf": 0.0, "Ta": 0.59, "Sr": 0.0}, "threshold_shift_V": -0.831, "largest_force_left_eV_per_angstrom": 0.059, "dopants": {"Sr": {"effective_coordination_number": 4.89, "oxygen_bond_angstrom": 2.5, "share_of_its_oxygens_on_Si": 0.18, "share_of_its_oxygens_on_Hf": 0.73}, "Ta": {"effective_coordination_number": 4.43, "oxygen_bond_angstrom": 1.896, "share_of_its_oxygens_on_Si": 0.43, "share_of_its_oxygens_on_Hf": 0.3}}, "Si_O_Si_bridges": 41, "oxygens_on_one_Si": 14, "O_O_bonds": 0}, "structure_from_the_learned_potentials": {"cell_angstrom": [10.5, 10.5, 30.0], "elements": "O O O Si O Si O Si O O O Si Si O Si O Si O O Si O O O Si Si O O O Si Si O Si O Si O Si O Si O Si O O Si O Si O O O O Si O O O O O O O O O O Si O Si O Si O O O O O Si O O O O O Hf O Hf Hf Hf Hf O O O O Hf O O Hf O O Hf O O Hf O O Hf O O O Hf O O O O Hf O Hf Hf O O O Hf O Hf O Hf O Hf O O Hf O O O O O O O O O O Hf Hf O Hf O Hf O O Hf O O Ta O O Ta Ta Sr Ta O Ta O Sr O O O O Ta O O O O O O O O", "tags": "0001011001011100000101101101110001101010100110110100101011000011010100011111211122112121222222122211211121212212221112121112222121121121221221121111111111111111111111111", "positions_angstrom": [[5.747, 2.725, 7.843], [1.735, 3.892, 5.874], [0.318, 4.396, 8.021], [6.271, 3.021, 9.333], [6.294, 5.914, 7.703], [3.392, 3.114, 10.814], [8.287, 3.81, 14.532], [0.259, 4.372, 6.393], [9.318, 0.576, 5.612], [10.158, 8.902, 14.054], [5.131, 6.697, 5.607], [8.825, 2.536, 13.693], [1.155, 4.807, 9.369], [10.439, 2.945, 13.325], [8.843, 1.992, 6.273], [10.344, 5.91, 5.99], [7.461, 5.685, 8.805], [9.013, 8.357, 6.252], [1.593, 8.544, 7.976], [6.242, 9.318, 11.462], [6.5, 4.325, 5.652], [5.632, 9.009, 9.992], [2.08, 9.473, 12.989], [5.953, 2.95, 6.254], [1.707, 7.749, 9.362], [0.47, 0.505, 15.551], [3.918, 0.04, 8.839], [6.769, 5.419, 12.801], [1.034, 8.227, 13.628], [4.242, 8.962, 9.182], [9.634, 3.344, 5.783], [9.035, 6.769, 6.454], [1.346, 0.962, 8.645], [7.58, 7.129, 16.873], [7.572, 10.227, 11.423], [6.416, 5.857, 6.074], [0.188, 5.212, 10.642], [2.049, 9.017, 6.494], [6.97, 1.735, 9.985], [10.226, 0.905, 8.676], [7.066, 6.362, 10.209], [4.352, 7.884, 7.946], [3.193, 3.701, 6.602], [2.005, 6.172, 9.104], [7.316, 6.55, 11.819], [0.735, 9.336, 5.636], [2.998, 8.421, 10.117], [6.58, 7.948, 12.215], [9.304, 1.963, 7.842], [8.148, 1.174, 10.947], [8.743, 6.346, 8.027], [9.842, 10.011, 7.949], [1.778, 7.489, 14.84], [4.4, 3.028, 5.689], [8.931, 6.76, 11.89], [3.531, 5.275, 7.083], [4.885, 3.364, 10.209], [1.784, 4.779, 14.619], [7.236, 1.981, 5.938], [2.794, 10.474, 6.601], [9.833, 9.723, 6.349], [7.792, 6.409, 5.499], [10.408, 6.699, 11.3], [8.274, 2.176, 12.206], [3.943, 6.858, 6.709], [9.593, 0.993, 10.188], [7.516, 4.09, 9.122], [7.626, 8.703, 19.243], [2.828, 7.73, 5.896], [3.059, 2.506, 7.724], [2.815, 0.906, 7.954], [0.929, 7.049, 12.505], [0.699, 3.006, 18.668], [4.206, 2.713, 18.661], [8.845, 8.159, 16.786], [7.273, 6.37, 15.501], [0.583, 5.672, 24.071], [4.034, 7.918, 18.804], [9.058, 9.88, 15.46], [0.439, 1.824, 20.276], [2.334, 8.337, 22.966], [7.582, 5.673, 24.071], [6.137, 0.546, 19.972], [2.542, 2.215, 16.695], [7.584, 6.925, 22.487], [5.841, 2.948, 20.878], [9.332, 8.336, 22.969], [3.235, 1.557, 11.414], [7.581, 4.201, 22.683], [5.83, 3.085, 22.973], [0.582, 9.452, 22.683], [9.331, 4.525, 24.498], [7.584, 0.421, 24.077], [7.58, 1.674, 22.495], [3.762, 10.338, 19.756], [0.583, 0.42, 24.077], [5.837, 9.774, 24.498], [2.332, 4.523, 24.5], [2.557, 3.986, 18.639], [2.393, 2.604, 20.705], [7.585, 9.454, 22.68], [5.671, 8.138, 20.825], [7.755, 6.927, 20.334], [9.1, 0.594, 20.005], [5.827, 1.717, 24.449], [0.913, 0.015, 19.473], [2.331, 6.965, 24.438], [0.506, 6.704, 20.399], [5.832, 6.968, 24.44], [4.081, 5.673, 24.069], [6.22, 4.535, 18.626], [4.079, 4.2, 22.68], [9.33, 9.772, 24.501], [9.334, 1.715, 24.449], [2.311, 9.11, 19.064], [9.328, 5.725, 20.208], [5.637, 9.286, 19.113], [2.33, 1.713, 24.451], [9.496, 9.439, 18.895], [5.83, 4.527, 24.495], [4.297, 1.665, 20.346], [6.14, 5.699, 20.38], [4.166, 7.775, 15.698], [2.33, 3.082, 22.976], [0.582, 6.924, 22.485], [4.083, 6.925, 22.485], [2.335, 9.771, 24.496], [6.993, 9.566, 15.012], [9.335, 6.966, 24.443], [6.257, 8.112, 17.223], [9.124, 0.16, 17.326], [0.582, 1.673, 22.494], [2.106, 5.457, 20.024], [2.343, 7.983, 20.84], [9.33, 3.085, 22.974], [4.143, 6.59, 20.314], [4.079, 1.674, 22.493], [5.835, 8.337, 22.966], [5.232, 10.402, 17.265], [4.085, 0.42, 24.076], [4.087, 9.453, 22.682], [9.346, 2.93, 20.915], [7.62, 1.907, 20.352], [0.582, 4.2, 22.683], [9.465, 8.214, 20.871], [5.4, 9.193, 15.871], [2.486, 1.756, 13.974], [4.308, 5.16, 18.883], [3.062, 6.205, 15.512], [1.73, 3.426, 13.47], [9.363, 2.58, 16.974], [2.229, 0.607, 15.918], [0.304, 7.822, 10.172], [3.399, 0.279, 12.892], [2.435, 9.74, 17.127], [5.087, 2.177, 16.378], [2.164, 3.612, 9.848], [7.476, 2.932, 18.625], [5.711, 3.045, 14.257], [3.972, 0.005, 14.794], [6.417, 4.68, 14.634], [7.538, 6.125, 18.196], [0.553, 7.974, 18.784], [2.971, 3.974, 12.16], [8.692, 1.281, 14.689], [6.11, 4.303, 16.62], [4.474, 5.392, 14.662], [2.53, 5.318, 17.049], [5.004, 10.044, 12.294]]}, "structure_after_r2SCAN": {"cell_angstrom": [10.5, 10.5, 30.0], "elements": "O O O Si O Si O Si O O O Si Si O Si O Si O O Si O O O Si Si O O O Si Si O Si O Si O Si O Si O Si O O Si O Si O O O O Si O O O O O O O O O O Si O Si O Si O O O O O Si O O O O O Hf O Hf Hf Hf Hf O O O O Hf O O Hf O O Hf O O Hf O O Hf O O O Hf O O O O Hf O Hf Hf O O O Hf O Hf O Hf O Hf O O Hf O O O O O O O O O O Hf Hf O Hf O Hf O O Hf O O Ta O O Ta Ta Sr Ta O Ta O Sr O O O O Ta O O O O O O O O", "tags": "0001011001011100000101101101110001101010100110110100101011000011010100011111211122112121222222122211211121212212221112121112222121121121221221121111111111111111111111111", "positions_angstrom": [[5.747, 2.725, 7.843], [1.735, 3.892, 5.874], [0.318, 4.396, 8.021], [6.289, 3.028, 9.333], [6.294, 5.914, 7.703], [3.438, 3.235, 10.769], [8.67, 4.001, 14.38], [0.259, 4.372, 6.393], [9.318, 0.576, 5.612], [10.546, 9.063, 13.961], [5.131, 6.697, 5.607], [9.144, 2.655, 13.63], [1.147, 4.858, 9.361], [10.748, 3.02, 13.204], [8.843, 1.992, 6.273], [10.344, 5.91, 5.99], [7.461, 5.685, 8.805], [9.013, 8.357, 6.252], [1.593, 8.544, 7.976], [6.367, 9.373, 11.334], [6.5, 4.325, 5.652], [5.738, 9.036, 9.872], [2.359, 9.516, 12.821], [5.953, 2.95, 6.254], [1.758, 7.781, 9.369], [0.941, 0.599, 15.579], [3.918, 0.04, 8.839], [6.938, 5.488, 12.743], [1.354, 8.291, 13.509], [4.292, 8.973, 9.164], [9.634, 3.344, 5.783], [9.035, 6.769, 6.454], [1.346, 0.962, 8.645], [8.108, 7.273, 16.704], [7.727, 10.228, 11.327], [6.416, 5.857, 6.074], [0.176, 5.294, 10.611], [2.049, 9.017, 6.494], [7.003, 1.782, 10.05], [10.226, 0.905, 8.676], [7.134, 6.405, 10.19], [4.352, 7.884, 7.946], [3.193, 3.701, 6.602], [2.012, 6.206, 9.076], [7.414, 6.648, 11.784], [0.735, 9.336, 5.636], [3.07, 8.417, 10.11], [6.61, 8.017, 12.145], [9.304, 1.963, 7.842], [8.236, 1.225, 10.958], [8.743, 6.346, 8.027], [9.842, 10.011, 7.949], [2.217, 7.575, 14.652], [4.4, 3.028, 5.689], [9.01, 6.936, 11.877], [3.531, 5.275, 7.083], [4.926, 3.461, 10.156], [2.104, 4.776, 14.719], [7.236, 1.981, 5.938], [2.794, 10.474, 6.601], [9.833, 9.723, 6.349], [7.792, 6.409, 5.499], [10.48, 6.782, 11.3], [8.463, 2.195, 12.222], [3.943, 6.858, 6.709], [9.662, 1.05, 10.183], [7.516, 4.09, 9.122], [8.345, 8.988, 19.075], [2.828, 7.73, 5.896], [3.059, 2.506, 7.724], [2.815, 0.906, 7.954], [1.073, 7.071, 12.458], [1.407, 3.381, 18.595], [4.961, 3.134, 18.601], [9.37, 8.259, 16.484], [7.671, 6.511, 15.362], [1.346, 6.103, 23.962], [4.763, 8.314, 18.74], [9.506, 10.023, 15.412], [1.182, 2.213, 20.188], [3.097, 8.767, 22.857], [8.345, 6.104, 23.962], [6.882, 0.934, 19.824], [3.16, 2.208, 16.682], [8.346, 7.356, 22.378], [6.607, 3.367, 20.734], [10.095, 8.767, 22.86], [3.288, 1.693, 11.358], [8.344, 4.632, 22.574], [6.592, 3.516, 22.864], [1.344, 9.882, 22.574], [10.094, 4.956, 24.389], [8.347, 0.851, 23.968], [8.343, 2.105, 22.386], [4.482, 10.752, 19.624], [1.345, 0.85, 23.968], [6.6, 10.204, 24.39], [3.095, 4.953, 24.392], [3.24, 4.374, 18.712], [3.151, 3.022, 20.593], [8.348, 9.884, 22.571], [6.425, 8.541, 20.72], [8.448, 7.258, 20.204], [9.866, 0.979, 19.976], [6.59, 2.148, 24.34], [1.644, 0.444, 19.27], [3.094, 7.396, 24.33], [1.22, 7.113, 20.311], [6.595, 7.398, 24.332], [4.844, 6.103, 23.96], [6.802, 4.77, 18.588], [4.842, 4.63, 22.572], [10.093, 10.202, 24.392], [10.097, 2.146, 24.34], [3.035, 9.498, 18.973], [10.057, 6.124, 20.094], [6.378, 9.646, 18.986], [3.093, 2.143, 24.343], [10.22, 9.821, 18.911], [6.593, 4.958, 24.386], [5.06, 2.032, 20.256], [6.824, 6.068, 20.289], [4.68, 7.827, 15.567], [3.093, 3.513, 22.867], [1.345, 7.355, 22.377], [4.846, 7.356, 22.377], [3.098, 10.201, 24.387], [7.43, 9.695, 14.863], [10.098, 7.396, 24.334], [6.83, 8.298, 17.108], [9.577, 0.325, 17.289], [1.345, 2.103, 22.385], [2.818, 5.855, 20.047], [3.072, 8.404, 20.739], [10.093, 3.515, 22.866], [4.869, 7.002, 20.238], [4.842, 2.104, 22.385], [6.598, 8.767, 22.858], [5.804, 10.572, 17.12], [4.847, 0.85, 23.968], [4.85, 9.883, 22.574], [10.092, 3.333, 20.8], [8.374, 2.301, 20.249], [1.345, 4.63, 22.575], [10.178, 8.623, 20.768], [5.886, 9.289, 15.771], [2.82, 1.86, 13.944], [4.956, 5.584, 18.804], [3.491, 6.334, 15.423], [2.02, 3.524, 13.462], [10.024, 2.746, 16.893], [2.739, 0.68, 15.844], [0.368, 7.907, 10.178], [3.611, 0.376, 12.794], [3.096, 9.768, 16.97], [5.631, 2.328, 16.384], [2.179, 3.686, 9.83], [8.211, 3.255, 18.507], [6.166, 3.113, 14.257], [4.335, 0.057, 14.616], [6.798, 4.787, 14.602], [8.143, 6.336, 18.066], [1.255, 8.372, 18.708], [3.142, 4.162, 12.094], [9.116, 1.465, 14.705], [6.597, 4.489, 16.581], [4.812, 5.395, 14.585], [3.053, 5.582, 17.049], [5.186, 10.225, 12.081]]}, "run_times": ["melt and quench of 2 cells with the learned potential PET-MAD, 64 runs (169 atoms): 2,132 to 3,980 s each on 4 vCPUs (AMD EPYC, Intel Xeon).", "r²SCAN relaxation, 128 runs (169 atoms): 130 to 752 s each on 16 vCPUs (AMD EPYC, Intel Xeon).", "HSE06 single point, 4 runs (169 atoms): 419 to 652 s each on 16 vCPUs (AMD EPYC)."]}